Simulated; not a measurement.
{"subject": "A step of wet etching: the Si–O bond of Si(OH)₂–O in the ring Si(OH)₂O(SiH₂O)₄, attacked in water by H₃PO₄, with 3 further water molecules", "context": "The cluster is a free molecule that stands for one site of SiO₂, with no lattice to hold it. The etchant is met in hot phosphoric acid. Clusters and etchants are crossed systematically, so this needn't be a workable etch, and one step's rate isn't a film's etch rate.", "cluster_smiles": "O[Si:1]1(O)O[SiH2]O[SiH2]O[SiH2]O[SiH2][O:2]1", "etchant_smiles": "[OH:3]P(O)(O)=O", "numbered_atoms": "1 is the centre, 2 leaves it, and 3 or an atom like it attacks. Protons on N, O, S and halogens are free to move, so the names are of the starting forms.", "total_charge": 0, "method": {"search": "A learned potential (OrbMol-v2), with a correction for the solvent that we fitted to DFT, searched at random for the complexes, intermediates and saddles, with protons passing directly or by way of the other molecules. It kept only paths on which the named etchant breaks the named bond, though a water may bind the centre too, and which leave the cluster's other bonds whole. So an attack by another of the molecules, on another bond or on a capping group may be faster. Most of that search ran on a quicker network that we taught to copy the potential, which then refined the lowest. All structures are closed shells, so no path by way of radicals, or of the solid's own electrons and holes, was searched.", "structures_and_vibrations": "B3LYP-D4 in PySCF, in a C-PCM continuum of water with SMD's radii (but at least 2 Å for metals), then converged the lowest candidates, followed each saddle downhill to both its ends by relaxations in short steps, and gave the vibrations, by differences of its forces. Its basis is def2-SVP on H to F, and def2-TZVP on heavier atoms without the main groups' f functions, with diffuse functions on N, chalcogens and halogens. Every structure, vibration and energy here is from DFT or beyond. ", "energies": "Final energies are single points by PySCF, in the def2-TZVPD basis with density fitting, in SMD's continuum of water at 25 °C, with SMD18's radii for Br and I and at least 2 Å for each metal. Elements past Kr have def2's scalar-relativistic core potentials, and there is no other relativity, no spin–orbit coupling and no counterpoise correction. The second continuum is C-PCM, with 1.2 times the van der Waals radii (1.32 Å for H, and at least 2.4 Å for metals) and no surface tensions. The values in a vacuum are on the same structures. There most ions with two or more negative charges don't bind their last electrons, which only the basis holds in.", "charges_and_bond_orders": "Charges, Wiberg's bond orders (both in intrinsic atomic orbitals) and frontier levels are ωB97M-V's in SMD. Atoms are numbered by their lines in that point's own structure, and angles are in degrees.", "free_energies": "A free energy adds to each method's energy the zero-point and thermal terms of a rigid rotor and harmonic oscillator, with Grimme's free-rotor entropy for soft modes, at 1 mol/L. Each state is the lowest arrangement that was found for it, with no symmetry number or entropy of conformers, so values are for one bond. Changes of conformer and of hydrogen bonds, the moves of protons away from an intermediate's centre or within the reactants' and products' complexes, and a metal's uptake of water are all taken to be fast.", "barriers_and_rates": "The barrier is the largest rise in free energy along the path, from the separate reactants, their complex, or any intermediate that is reached before that rise's top. B3LYP-D4, with estimated thermal terms, judges which minima off the path are so reached. But where such a minimum seemed deep enough to raise the barrier, and its way in lay within about 30 kJ/mol of that top, ωB97M-V at 25 °C settles it for all methods. Every method's barrier is along the path that is lowest by ωB97M-V, which needn't be its own lowest. Rates are Eyring's, with no tunnelling or recrossing. The continuum is that of pure water at 25 °C at every temperature, which is a rough stand-in for a hot or concentrated bath, and its own entropy is counted in the energy. Bringing molecules together costs a gas's entropy here, so a barrier from the separate reactants probably grows too fast with temperature, by roughly 15 kJ/mol in 100 K, and these rates give no reliable activation energy."}, "known_errors": "These calculations missed their check against measurements, in every method. On 31 measured rates of molecules in water, ωB97M-V's barriers are 13 kJ/mol (17%) off on average, which is over a hundredfold in rate. It orders 49 of 53 clearly different pairs of molecules' rates rightly, but its differences are about as far off as the measured ones are large. Against 19 etch rates of Si, Ge and their compounds, each taken as one site's barrier, it's 27 kJ/mol (30%) off, and orders only 16 of 21 clear pairs rightly, so it doesn't predict selectivities. Its 22 activation energies are 30 kJ/mol (51%) too low on average. No molecule tested an oxidation, fluoride's attack on Si, or any bond of Si or Ge but Si–O, and nothing tested HfO₂, ZrO₂, a low-k film or any III–V compound but AlN. For Si–O bonds, ωB97M-V's barriers are 13 kJ/mol (19%) too high on average for four methylsiloxanes with H₃O⁺ and OH⁻, but 30 (30%) too low against six etch rates of silica. In our own tests, three new searches in place of the one, with an earlier and less thorough way of following them up, moved 102 barriers by 4 kJ/mol (6%) on average, 13 of them by over 10, and by at most 26. Converging and vibrating the structures again in a triple-zeta basis on every atom moved 21 smaller cases' barriers by 1.2 kJ/mol (1.4%) on average, and by at most 4. The forces leave out the grid's response. Adding it, on a finer grid, moved 34 structures' free energies by 0.3 kJ/mol on average (0.4% of a typical barrier), and by at most 3.", "separate_reactants": {"about": "The zero of every level is the cluster alone at 1 mol/L, and the etchant together with its waters at 1 mol/L, each in the continuum.", "cluster": {"centre": "Si2", "centre's_charge": 1.96, "centre's_neighbours": [{"atoms": "Si2–O12", "group": "O(Si), which leaves", "length_ang": 1.628, "bond_order": 0.71, "charge": -1.02, "hydrogen_bonds_accepted": 0}, {"atoms": "Si2–O1", "group": "OH", "length_ang": 1.634, "bond_order": 0.75, "charge": -0.91, "hydrogen_bonds_accepted": 0, "angle_from_the_leaving_atom": 110}, {"atoms": "Si2–O3", "group": "OH", "length_ang": 1.625, "bond_order": 0.77, "charge": -0.91, "hydrogen_bonds_accepted": 0, "angle_from_the_leaving_atom": 111}, {"atoms": "Si2–O4", "group": "O(Si)", "length_ang": 1.622, "bond_order": 0.71, "charge": -1.02, "hydrogen_bonds_accepted": 0, "angle_from_the_leaving_atom": 109}], "highest_filled_eV": -10.848, "lowest_empty_eV": 0.76}, "etchant_with_its_waters": {"molecules": "H₃PO₄ + 3 H₂O", "highest_filled_eV": -11.023, "imaginary_modes_counted_as_real_per_cm": ["14i"]}}, "mechanism": "associative: the centre takes a new group, and the bond breaks afterwards", "lowest_path_found": [{"point": "the reactants' complex", "molecules": "Si₅H₁₀O₇ + H₃PO₄ + 3 H₂O", "free_energy_at_25_C_kJ_per_mol": {"ωB97M-V": 6.8, "PBE0-D3(BJ)": 4.6, "r²SCAN-D4": 0.9, "LC-ωPBE-D3(BJ)": 4.2, "ωB97M-V in C-PCM": 9.6}, "energy_without_thermal_terms_by_ωB97M-V_kJ_per_mol": -60.4, "centre": "Si2", "centre's_charge": 1.95, "centre's_neighbours": [{"atoms": "Si2–O12", "group": "O(Si), which leaves", "length_ang": 1.622, "bond_order": 0.72, "charge": -1.01, "hydrogen_bonds_accepted": 0}, {"atoms": "Si2–O1", "group": "OH", "length_ang": 1.634, "bond_order": 0.76, "charge": -0.91, "hydrogen_bonds_accepted": 0, "angle_from_the_leaving_atom": 109}, {"atoms": "Si2–O3", "group": "OH", "length_ang": 1.629, "bond_order": 0.76, "charge": -0.91, "hydrogen_bonds_accepted": 1, "angle_from_the_leaving_atom": 112}, {"atoms": "Si2–O4", "group": "O(Si)", "length_ang": 1.623, "bond_order": 0.71, "charge": -1.01, "hydrogen_bonds_accepted": 0, "angle_from_the_leaving_atom": 109}]}, {"point": "saddle 1", "what": "Between the two ends of its descents, Si2–O17 forms.", "unstable_mode_per_cm": "96i", "that_mode_mostly_changes": ["Si2–O17"], "free_energy_at_25_C_kJ_per_mol": {"ωB97M-V": 48.4, "PBE0-D3(BJ)": 48.1, "r²SCAN-D4": 43.9, "LC-ωPBE-D3(BJ)": 46.6, "ωB97M-V in C-PCM": 42.3}, "energy_without_thermal_terms_by_ωB97M-V_kJ_per_mol": -24.9, "centre": "Si2", "centre's_charge": 1.88, "centre's_neighbours": [{"atoms": "Si2–O12", "group": "O(Si), which leaves", "length_ang": 1.69, "bond_order": 0.62, "charge": -1.03, "hydrogen_bonds_accepted": 0}, {"atoms": "Si2–O1", "group": "OH", "length_ang": 1.646, "bond_order": 0.74, "charge": -0.88, "hydrogen_bonds_accepted": 1, "angle_from_the_leaving_atom": 99}, {"atoms": "Si2–O3", "group": "OH", "length_ang": 1.669, "bond_order": 0.69, "charge": -0.86, "hydrogen_bonds_accepted": 1, "angle_from_the_leaving_atom": 97}, {"atoms": "Si2–O4", "group": "O(Si)", "length_ang": 1.643, "bond_order": 0.68, "charge": -1.0, "hydrogen_bonds_accepted": 0, "angle_from_the_leaving_atom": 98}, {"atoms": "Si2–O17", "group": "O(P)", "length_ang": 2.155, "bond_order": 0.27, "charge": -0.99, "hydrogen_bonds_accepted": 0, "angle_from_the_leaving_atom": 179}]}, {"point": "intermediate 1", "what": "an adduct", "molecules": "Si₅H₁₃PO₁₁ + 3 H₂O", "free_energy_at_25_C_kJ_per_mol": {"ωB97M-V": 43.6, "PBE0-D3(BJ)": 41.4, "r²SCAN-D4": 37.2, "LC-ωPBE-D3(BJ)": 39.5, "ωB97M-V in C-PCM": 37.1}, "energy_without_thermal_terms_by_ωB97M-V_kJ_per_mol": -27.3, "centre": "Si2", "centre's_charge": 1.87, "centre's_neighbours": [{"atoms": "Si2–O12", "group": "O(Si), which leaves", "length_ang": 1.718, "bond_order": 0.59, "charge": -1.03, "hydrogen_bonds_accepted": 0}, {"atoms": "Si2–O1", "group": "OH", "length_ang": 1.659, "bond_order": 0.72, "charge": -0.88, "hydrogen_bonds_accepted": 1, "angle_from_the_leaving_atom": 95}, {"atoms": "Si2–O3", "group": "OH", "length_ang": 1.682, "bond_order": 0.67, "charge": -0.86, "hydrogen_bonds_accepted": 1, "angle_from_the_leaving_atom": 94}, {"atoms": "Si2–O4", "group": "O(Si)", "length_ang": 1.658, "bond_order": 0.66, "charge": -1.01, "hydrogen_bonds_accepted": 0, "angle_from_the_leaving_atom": 95}, {"atoms": "Si2–O17", "group": "O(P)", "length_ang": 1.947, "bond_order": 0.38, "charge": -0.97, "hydrogen_bonds_accepted": 0, "angle_from_the_leaving_atom": 178}]}, {"point": "saddle 2", "what": "Between the two ends of its descents, H38 moves from O20 to O12.", "unstable_mode_per_cm": "560i", "that_mode_mostly_changes": ["O20–H38", "O12–H38"], "free_energy_at_25_C_kJ_per_mol": {"ωB97M-V": 64.5, "PBE0-D3(BJ)": 64.0, "r²SCAN-D4": 58.0, "LC-ωPBE-D3(BJ)": 59.7, "ωB97M-V in C-PCM": 60.7}, "energy_without_thermal_terms_by_ωB97M-V_kJ_per_mol": -8.1, "centre": "Si2", "centre's_charge": 1.86, "centre's_neighbours": [{"atoms": "Si2–O12", "group": "OH(Si), which leaves", "length_ang": 1.848, "bond_order": 0.43, "charge": -0.9, "hydrogen_bonds_accepted": 0}, {"atoms": "Si2–O1", "group": "OH", "length_ang": 1.644, "bond_order": 0.76, "charge": -0.92, "hydrogen_bonds_accepted": 0, "angle_from_the_leaving_atom": 88}, {"atoms": "Si2–O3", "group": "OH", "length_ang": 1.679, "bond_order": 0.67, "charge": -0.86, "hydrogen_bonds_accepted": 1, "angle_from_the_leaving_atom": 90}, {"atoms": "Si2–O4", "group": "O(Si)", "length_ang": 1.655, "bond_order": 0.67, "charge": -1.0, "hydrogen_bonds_accepted": 0, "angle_from_the_leaving_atom": 89}, {"atoms": "Si2–O17", "group": "O(P)", "length_ang": 1.8, "bond_order": 0.49, "charge": -0.98, "hydrogen_bonds_accepted": 0, "angle_from_the_leaving_atom": 179}], "other_changing_bonds": [{"atoms": "O12–H38", "length_ang": 1.195, "bond_order": 0.42}, {"atoms": "O20–H38", "length_ang": 1.224, "bond_order": 0.4}]}, {"point": "intermediate 2", "what": "an adduct", "molecules": "Si₅H₁₃PO₁₁ + 3 H₂O", "free_energy_at_25_C_kJ_per_mol": {"ωB97M-V": 57.0, "PBE0-D3(BJ)": 60.8, "r²SCAN-D4": 57.5, "LC-ωPBE-D3(BJ)": 57.9, "ωB97M-V in C-PCM": 60.9}, "energy_without_thermal_terms_by_ωB97M-V_kJ_per_mol": -18.7, "centre": "Si2", "centre's_charge": 1.88, "centre's_neighbours": [{"atoms": "Si2–O12", "group": "OH(Si), which leaves", "length_ang": 2.004, "bond_order": 0.32, "charge": -0.84, "hydrogen_bonds_accepted": 0}, {"atoms": "Si2–O1", "group": "OH", "length_ang": 1.645, "bond_order": 0.73, "charge": -0.89, "hydrogen_bonds_accepted": 0, "angle_from_the_leaving_atom": 82}, {"atoms": "Si2–O3", "group": "OH", "length_ang": 1.655, "bond_order": 0.73, "charge": -0.91, "hydrogen_bonds_accepted": 0, "angle_from_the_leaving_atom": 84}, {"atoms": "Si2–O4", "group": "O(Si)", "length_ang": 1.637, "bond_order": 0.69, "charge": -1.01, "hydrogen_bonds_accepted": 0, "angle_from_the_leaving_atom": 88}, {"atoms": "Si2–O13", "group": "O(P)", "length_ang": 1.747, "bond_order": 0.55, "charge": -0.98, "hydrogen_bonds_accepted": 0, "angle_from_the_leaving_atom": 176}]}, {"point": "saddle 3", "what": "Between the two ends of its descents, Si2–O12 breaks.", "unstable_mode_per_cm": "86i", "that_mode_mostly_changes": ["Si2–O12"], "free_energy_at_25_C_kJ_per_mol": {"ωB97M-V": 60.1, "PBE0-D3(BJ)": 65.0, "r²SCAN-D4": 61.3, "LC-ωPBE-D3(BJ)": 63.3, "ωB97M-V in C-PCM": 62.9}, "energy_without_thermal_terms_by_ωB97M-V_kJ_per_mol": -17.0, "centre": "Si2", "centre's_charge": 1.9, "centre's_neighbours": [{"atoms": "Si2–O12", "group": "OH(Si), which leaves", "length_ang": 2.224, "bond_order": 0.21, "charge": -0.86, "hydrogen_bonds_accepted": 0}, {"atoms": "Si2–O1", "group": "OH", "length_ang": 1.634, "bond_order": 0.75, "charge": -0.89, "hydrogen_bonds_accepted": 0, "angle_from_the_leaving_atom": 79}, {"atoms": "Si2–O3", "group": "OH", "length_ang": 1.646, "bond_order": 0.74, "charge": -0.91, "hydrogen_bonds_accepted": 0, "angle_from_the_leaving_atom": 81}, {"atoms": "Si2–O4", "group": "O(Si)", "length_ang": 1.628, "bond_order": 0.7, "charge": -1.01, "hydrogen_bonds_accepted": 0, "angle_from_the_leaving_atom": 84}, {"atoms": "Si2–O13", "group": "O(P)", "length_ang": 1.712, "bond_order": 0.58, "charge": -0.98, "hydrogen_bonds_accepted": 0, "angle_from_the_leaving_atom": 177}]}, {"point": "the products' complex", "molecules": "Si₅H₁₃PO₁₁ + 3 H₂O", "free_energy_at_25_C_kJ_per_mol": {"ωB97M-V": 20.5, "PBE0-D3(BJ)": 13.5, "r²SCAN-D4": 13.1, "LC-ωPBE-D3(BJ)": 16.3, "ωB97M-V in C-PCM": 22.0}, "energy_without_thermal_terms_by_ωB97M-V_kJ_per_mol": -52.8, "centre": "Si2", "centre's_charge": 1.95, "centre's_neighbours": [{"atoms": "Si2–O12", "group": "OH(Si), which leaves", "length_ang": 3.44, "bond_order": 0, "charge": -0.89, "hydrogen_bonds_accepted": 1}, {"atoms": "Si2–O1", "group": "OH", "length_ang": 1.633, "bond_order": 0.75, "charge": -0.88, "hydrogen_bonds_accepted": 1}, {"atoms": "Si2–O3", "group": "OH", "length_ang": 1.619, "bond_order": 0.8, "charge": -0.91, "hydrogen_bonds_accepted": 1}, {"atoms": "Si2–O4", "group": "O(Si)", "length_ang": 1.609, "bond_order": 0.75, "charge": -1.01, "hydrogen_bonds_accepted": 0}, {"atoms": "Si2–O16", "group": "O(P)", "length_ang": 1.652, "bond_order": 0.65, "charge": -0.97, "hydrogen_bonds_accepted": 0}]}], "barrier": {"at_25_C_kJ_per_mol": {"ωB97M-V": 64.5, "PBE0-D3(BJ)": 65.0, "r²SCAN-D4": 61.3, "LC-ωPBE-D3(BJ)": 63.3, "ωB97M-V in C-PCM": 62.9}, "range_over_the_methods_kJ_per_mol": 3.7, "that_range_as_percent_of_ωB97M-V's_barrier": 6, "by_ωB97M-V_it_runs": "from the separate reactants to saddle 2", "its_parts_by_ωB97M-V_kJ_per_mol": {"energy_in_a_vacuum": -79.9, "the_continuum": 71.8, "zero_point_energy": 5.9, "thermal_enthalpy": -5.3, "minus_T_times_entropy": 72.0}, "the_same_rise_by_the_structures'_B3LYP-D4_kJ_per_mol": 61.8}, "rates": [{"celsius": 25, "barrier_by_ωB97M-V_kJ_per_mol": 64.5, "log10_of_the_rate_per_second_with_1_mol_per_L_of_etchant": {"ωB97M-V": 1.5, "PBE0-D3(BJ)": 1.4, "r²SCAN-D4": 2.1, "LC-ωPBE-D3(BJ)": 1.7, "ωB97M-V in C-PCM": 1.8}, "log10_of_the_dilute_rate_constant_from_the_separate_reactants_by_ωB97M-V_L_per_mol_s": 1.5}, {"celsius": 80, "barrier_by_ωB97M-V_kJ_per_mol": 77.4, "log10_of_the_rate_per_second_with_1_mol_per_L_of_etchant": {"ωB97M-V": 1.4, "PBE0-D3(BJ)": 1.4, "r²SCAN-D4": 2.0, "LC-ωPBE-D3(BJ)": 1.7, "ωB97M-V in C-PCM": 1.8}}, {"celsius": 160, "barrier_by_ωB97M-V_kJ_per_mol": 96.1, "log10_of_the_rate_per_second_with_1_mol_per_L_of_etchant": {"ωB97M-V": 1.4, "PBE0-D3(BJ)": 1.4, "r²SCAN-D4": 2.0, "LC-ωPBE-D3(BJ)": 1.7, "ωB97M-V in C-PCM": 1.8}}], "net_reaction": {"about": "That bond's reaction with the neutral reagent, between separate molecules in the continuum with no explicit water, each at 1 mol/L but for water, which is pure. Against eight measured equilibria, ωB97M-V's net reactions are 28 kJ/mol (109%) too favourable for the four in which HF replaces a borate's OH, and 6 (47%) off on average for the rest.", "smiles": "O=P(O)(O)O + O[Si]1(O)O[SiH2]O[SiH2]O[SiH2]O[SiH2]O1 >> O=P(O)(O)O[Si](O)(O)O[SiH2]O[SiH2]O[SiH2]O[SiH2]O", "free_energy_at_25_C_kJ_per_mol": {"ωB97M-V": 21.1, "PBE0-D3(BJ)": 12.2, "r²SCAN-D4": 14.8, "LC-ωPBE-D3(BJ)": 16.2, "ωB97M-V in C-PCM": 19.3}, "energy_without_thermal_terms_by_ωB97M-V_kJ_per_mol": -38.5}, "other_saddles_or_held_points": {"about": "These are the structures' own B3LYP-D4 energies, with no thermal terms, above the reactants' complex. None is on the paths above.", "list": [{"between": ["the products' complex", "intermediate 1"], "is_a_saddle": true, "energy_kJ_per_mol": 69.7, "changing_bonds_ang": ["Si–O 1.94", "O–H 1.23", "O–H 1.18"]}]}, "starts_in_the_search": 10099, "series": ["Si(OH)₂ in a ring of O and SiH₂, in which what changes is the ring's size", "Si(OH)₂–O in the ring Si(OH)₂O(SiH₂O)₄ with each etchant"], "structures_ang": {"the separate cluster": ["O -0.365 1.023 1.931", "Si 0.872 1.494 0.974", "O 1.691 2.681 1.723", "O 1.939 0.295 0.734", "Si 2.271 -1.304 0.605", "O 0.891 -2.122 0.268", "Si -0.700 -2.386 0.527", "O -1.535 -1.003 0.171", "Si -2.364 -0.320 -1.086", "O -1.320 0.528 -2.017", "Si -0.085 1.610 -2.015", "O 0.297 1.988 -0.466", "H -1.011 0.399 1.554", "H 1.243 3.515 1.929", "H 3.207 -1.499 -0.515", "H 2.822 -1.783 1.888", "H -1.144 -3.466 -0.373", "H -0.935 -2.683 1.951", "H -3.366 0.586 -0.496", "H -2.961 -1.382 -1.917", "H -0.524 2.843 -2.692", "H 1.077 0.986 -2.677"], "the reactants' complex": ["O 1.822 -2.771 3.123", "Si 1.283 -1.724 1.991", "O 2.598 -0.862 1.564", "O 0.648 -2.495 0.712", "Si 0.747 -3.161 -0.779", "O -0.095 -2.268 -1.857", "Si -1.484 -1.514 -2.279", "O -2.431 -1.248 -0.975", "Si -2.888 -1.429 0.581", "O -2.246 -0.252 1.516", "Si -1.128 0.249 2.598", "O 0.134 -0.788 2.651", "O 1.302 1.493 -2.535", "P 1.496 1.066 -1.041", "O 1.908 2.395 -0.304", "O 0.129 0.597 -0.442", "O 2.502 -0.026 -0.931", "O -1.819 2.255 -0.741", "O -0.586 3.266 -3.012", "O 2.611 1.894 2.159", "H 1.178 -3.254 3.662", "H 2.655 -0.593 0.601", "H 0.149 -4.510 -0.700", "H 2.153 -3.211 -1.224", "H -1.168 -0.231 -2.927", "H -2.223 -2.402 -3.202", "H -2.442 -2.749 1.073", "H -4.356 -1.287 0.632", "H -1.743 0.253 3.940", "H -0.667 1.597 2.220", "H 0.596 2.185 -2.729", "H 2.159 2.260 0.673", "H -1.042 3.136 -3.860", "H -1.879 2.908 -0.027", "H 1.917 2.114 2.800", "H -1.505 2.753 -1.530", "H -0.273 4.186 -3.025", "H -0.646 1.256 -0.509", "H 2.635 0.911 2.132"], "saddle 1": ["O -2.034 -0.600 -1.408", "Si -0.739 -0.648 -0.393", "O 0.804 -0.548 -1.024", "O -0.923 -0.128 1.154", "Si -0.480 1.091 2.140", "O 1.119 1.462 1.911", "Si 2.559 0.653 1.928", "O 2.276 -0.906 2.308", "Si 2.222 -2.523 2.065", "O 0.673 -3.039 2.107", "Si -0.720 -3.244 1.252", "O -0.731 -2.308 -0.077", "O 1.571 1.815 -1.791", "P 0.102 2.381 -1.673", "O 0.230 3.841 -1.160", "O -0.494 2.578 -3.100", "O -0.718 1.466 -0.814", "O -3.461 -2.863 -1.779", "O 1.414 4.143 1.085", "O -1.983 0.639 -3.802", "H -2.031 0.137 -2.944", "H 1.251 -1.400 -1.138", "H -0.663 0.600 3.521", "H -1.243 2.328 1.906", "H 3.181 0.758 0.595", "H 3.404 1.258 2.975", "H 2.820 -2.826 0.746", "H 2.946 -3.180 3.169", "H -1.838 -2.922 2.163", "H -0.789 -4.653 0.811", "H 1.545 0.844 -1.544", "H 0.700 3.980 -0.256", "H 1.324 3.259 1.501", "H -4.182 -2.928 -1.133", "H -1.549 0.040 -4.429", "H -2.520 -1.461 -1.505", "H 0.949 4.756 1.677", "H -2.914 -3.647 -1.609", "H -1.079 1.794 -3.437"], "intermediate 1": ["O -2.027 -0.592 -1.432", "Si -0.698 -0.546 -0.440", "O 0.863 -0.535 -1.069", "O -0.887 -0.115 1.150", "Si -0.463 1.086 2.162", "O 1.140 1.467 1.954", "Si 2.578 0.653 1.964", "O 2.294 -0.905 2.347", "Si 2.183 -2.516 2.084", "O 0.620 -2.985 2.124", "Si -0.744 -3.154 1.208", "O -0.677 -2.234 -0.124", "O 1.582 1.822 -1.813", "P 0.101 2.337 -1.681", "O 0.159 3.772 -1.107", "O -0.528 2.535 -3.083", "O -0.679 1.362 -0.830", "O -3.424 -2.909 -1.762", "O 1.424 4.118 1.068", "O -2.053 0.661 -3.794", "H -2.088 0.140 -2.944", "H 1.278 -1.407 -1.133", "H -0.664 0.586 3.536", "H -1.217 2.330 1.926", "H 3.193 0.757 0.629", "H 3.429 1.257 3.007", "H 2.769 -2.820 0.760", "H 2.891 -3.207 3.178", "H -1.888 -2.814 2.080", "H -0.827 -4.568 0.780", "H 1.588 0.842 -1.581", "H 0.671 3.923 -0.220", "H 1.344 3.248 1.515", "H -4.100 -2.995 -1.071", "H -1.641 0.072 -4.445", "H -2.468 -1.474 -1.502", "H 0.983 4.753 1.654", "H -2.877 -3.704 -1.663", "H -1.140 1.760 -3.427"], "saddle 2": ["O -2.211 -0.127 -0.837", "Si -0.818 -0.018 0.030", "O 0.683 -0.373 -0.631", "O -0.854 0.356 1.642", "Si -0.359 1.641 2.525", "O 1.180 2.069 2.070", "Si 2.663 1.350 2.218", "O 2.444 -0.218 2.604", "Si 2.261 -1.824 2.359", "O 0.689 -2.234 2.520", "Si -0.820 -2.511 1.961", "O -1.035 -1.799 0.474", "O 1.606 1.811 -1.640", "P 0.329 2.650 -1.227", "O 0.839 3.775 -0.228", "O -0.324 3.300 -2.392", "O -0.572 1.710 -0.409", "O -1.037 -1.306 -3.544", "O -2.101 1.284 -3.213", "O -1.471 -3.003 -1.575", "H -2.309 0.520 -1.568", "H 0.933 -1.302 -0.730", "H -0.351 1.215 3.938", "H -1.211 2.822 2.308", "H 3.356 1.480 0.923", "H 3.402 2.004 3.314", "H 2.729 -2.165 0.999", "H 3.021 -2.533 3.405", "H -1.792 -2.002 2.941", "H -0.993 -3.959 1.725", "H 1.494 0.861 -1.340", "H 1.115 3.407 0.640", "H -1.526 2.071 -3.065", "H -1.269 -1.633 -4.426", "H -1.335 -2.358 -2.344", "H -1.422 -0.402 -3.487", "H -2.857 1.595 -3.734", "H -1.253 -2.438 -0.511", "H -0.824 -3.718 -1.696"], "intermediate 2": ["O 0.672 0.545 1.033", "Si 0.453 1.501 -0.286", "O 1.351 2.873 -0.514", "O -0.295 0.905 -1.615", "Si -0.583 -0.260 -2.705", "O -0.287 -1.746 -2.076", "Si -0.693 -2.937 -1.040", "O -0.211 -2.537 0.491", "Si 1.208 -2.522 1.344", "O 2.386 -1.804 0.465", "Si 3.100 -0.385 0.081", "O 2.112 0.553 -0.889", "O -0.935 2.367 0.329", "P -2.474 2.258 0.462", "O -2.914 0.787 0.090", "O -2.764 2.458 2.008", "O -3.235 3.237 -0.345", "O -2.291 -1.170 1.756", "O 2.996 1.274 -3.200", "O -1.077 0.778 3.174", "H 0.096 0.691 1.815", "H 0.863 3.688 -0.328", "H 0.317 -0.098 -3.865", "H -2.002 -0.179 -3.107", "H 0.007 -4.166 -1.458", "H -2.158 -3.096 -0.989", "H 0.957 -1.829 2.617", "H 1.631 -3.920 1.550", "H 3.479 0.355 1.294", "H 4.271 -0.698 -0.761", "H -0.838 0.699 4.109", "H -2.661 0.047 0.722", "H -2.158 1.909 2.587", "H -1.587 -1.733 1.368", "H -3.020 -1.765 1.987", "H 2.453 0.910 -3.919", "H 2.919 2.238 -3.294", "H 2.454 0.827 -1.809", "H -1.541 -0.055 2.919"], "saddle 3": ["O 0.610 0.624 1.015", "Si 0.217 1.572 -0.256", "O 1.110 2.920 -0.564", "O -0.471 0.860 -1.549", "Si -0.456 -0.252 -2.735", "O -0.217 -1.759 -2.133", "Si -0.686 -2.913 -1.080", "O -0.202 -2.506 0.449", "Si 1.233 -2.465 1.277", "O 2.378 -1.724 0.379", "Si 3.081 -0.301 -0.026", "O 2.080 0.604 -0.988", "O -1.162 2.369 0.373", "P -2.688 2.195 0.625", "O -3.087 0.722 0.232", "O -2.860 2.339 2.191", "O -3.530 3.174 -0.094", "O -2.294 -1.244 1.796", "O 2.982 1.606 -3.243", "O -1.060 0.694 3.210", "H 0.069 0.703 1.834", "H 0.638 3.750 -0.401", "H 0.630 0.011 -3.696", "H -1.781 -0.204 -3.387", "H -0.034 -4.177 -1.472", "H -2.157 -3.010 -1.039", "H 0.988 -1.778 2.555", "H 1.682 -3.857 1.475", "H 3.453 0.438 1.193", "H 4.271 -0.620 -0.842", "H -0.784 0.601 4.135", "H -2.773 -0.029 0.826", "H -2.198 1.793 2.713", "H -1.587 -1.769 1.361", "H -2.984 -1.875 2.053", "H 3.951 1.630 -3.295", "H 2.705 1.056 -3.994", "H 2.444 0.966 -1.852", "H -1.512 -0.145 2.954"], "the products' complex": ["O 1.956 -0.041 -2.506", "Si 0.986 -0.711 -1.378", "O 1.713 -1.989 -0.700", "O -0.415 -1.089 -2.074", "Si -1.888 -0.621 -2.629", "O -2.163 0.935 -2.218", "Si -2.581 2.069 -1.113", "O -2.387 1.488 0.404", "Si -2.740 0.316 1.489", "O -2.092 -1.096 0.982", "Si -1.507 -2.607 1.210", "O 0.132 -2.591 1.374", "O 2.831 1.322 0.574", "P 1.278 1.521 0.689", "O 0.747 1.462 2.071", "O 0.623 0.410 -0.220", "O 0.982 2.885 -0.003", "O 1.247 2.769 -2.576", "O 1.304 -0.990 3.129", "O 3.556 -0.973 1.511", "H 2.917 -0.035 -2.373", "H 1.211 -2.369 0.071", "H -2.903 -1.503 -2.026", "H -1.874 -0.708 -4.101", "H -4.002 2.418 -1.320", "H -1.700 3.236 -1.283", "H -2.167 0.704 2.790", "H -4.209 0.160 1.563", "H -1.784 -3.411 0.007", "H -2.136 -3.176 2.424", "H 3.182 0.444 0.969", "H 1.193 -1.079 4.087", "H 0.393 2.864 -3.028", "H 1.523 1.844 -2.745", "H 1.071 2.887 -1.022", "H 0.539 -2.036 2.101", "H 1.037 -0.067 2.890", "H 2.862 -1.091 2.201", "H 3.265 -1.548 0.780"]}, "run_times": ["search by a learned potential (OrbMol-v2) plus a model of solvation (39 atoms): 1,081 s on 32 vCPUs (AMD EPYC).", "convergence of saddles, with the descents to their ends, by B3LYP-D4 in C-PCM water, in PySCF, 4 runs (39 atoms): 1,507 to 2,542 s each on 32 vCPUs (AMD EPYC).", "relaxation of the lowest candidates by B3LYP-D4 in C-PCM water, in PySCF, 5 runs (39 atoms): 351 to 1,895 s each on 32 vCPUs (AMD EPYC, Intel Xeon).", "vibrations by B3LYP-D4 in C-PCM water, in PySCF, 17 runs (30 to 39 atoms): 1,121 to 3,162 s each on 32 vCPUs (AMD EPYC, Intel Xeon).", "def2-TZVPD single points in PySCF, in four functionals in SMD water, and in ωB97M-V also in C-PCM and a vacuum, 9 runs (39 atoms): 962 to 1,677 s each on 16 vCPUs (AMD EPYC, Intel Xeon).", "search by a learned potential (OrbMol-v2) plus a model of solvation, 4 runs (17 to 30 atoms): 300 to 618 s each on 16 vCPUs (AMD EPYC, Intel Xeon).", "relaxation of the lowest candidates by B3LYP-D4 in C-PCM water, in PySCF (22 atoms): 421 s on 8 vCPUs (AMD EPYC).", "vibrations by B3LYP-D4 in C-PCM water, in PySCF, 3 runs (17 to 22 atoms): 212 to 723 s each on 16 vCPUs (AMD EPYC).", "relaxation of the lowest candidates by B3LYP-D4 in C-PCM water, in PySCF, 3 runs (8 to 17 atoms): 66 to 276 s each on 4 vCPUs (AMD EPYC, Intel Xeon).", "def2-TZVPD single points in PySCF, in four functionals in SMD water, and in ωB97M-V also in C-PCM and a vacuum, 4 runs (8 to 22 atoms): 177 to 1,274 s each on 4 vCPUs (AMD EPYC, Intel Xeon).", "search by a learned potential (OrbMol-v2) plus a model of solvation (8 atoms): 161 s on 4 vCPUs (AMD EPYC).", "vibrations by B3LYP-D4 in C-PCM water, in PySCF (8 atoms): 79 s on 4 vCPUs (AMD EPYC).", "relaxation of the lowest candidates by B3LYP-D4 in C-PCM water, in PySCF (30 atoms): 810 s on 16 vCPUs (AMD EPYC).", "def2-TZVPD single points in PySCF, in four functionals in SMD water, and in ωB97M-V also in C-PCM and a vacuum (30 atoms): 989 s on 8 vCPUs (AMD EPYC)."]}